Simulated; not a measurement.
{"material": "amorphous SiO₂/largely crystalline HfO₂ with an oxide layer of 75% Tm and 25% In", "family": "dipole layers between amorphous silica and largely crystalline hafnia", "design": {"dopant": "Tm", "codopant": "In", "share": 25}, "added_cations_1e14_per_cm2": {"In": 1.81, "Tm": 5.44}, "method": "Learned potentials made this structure. NEP89 quenched the two films, and PET-MAD relaxed them, and then, with every mass set to 25 u, melted the middle of the stack at 5000 K, held it at 3200 K for 4.5 ps, cooled it to 1400 K in 9 ps and then to 100 K, and relaxed it. r²SCAN in our DFT code at 500 eV (PAW, Γ point, dipole correction) then relaxed it for up to 12 steps, towards 0.12 eV/Å. Atoms tagged 0 stayed where the potentials put them, and those tagged 2 moved as one body. The undoped stacks' and crystalline oxides' values were calculated beforehand in our DFT code, with the same PAW files. A threshold shift is the vacuum step of a blank, which is the same stack with a layer of HfO₂, less this stack's. The learned potential is poor for open 4f shells, so it melted Lu in place of Tm, and only the DFT relaxation tells the two apart. There Tm is trivalent, with its 4f electrons held in the core, so their levels are left out of the gap.", "check_against_measurements": "This method missed its check: for six elements, differences between mean shifts were 0.32 V off, where 0.25 was allowed and predicting no change gives 0.44. That supports a large change's direction, and not its size. The other quantities are unchecked. No measured shift was compared for In. No measured shift was compared for Tm.", "limits": "There is no silicon channel, gate metal or fixed charge, and the layer was put at the interface by hand. The potentials have no explicit long-range electrostatics. PET-MAD's energies favour large dipoles more than r²SCAN's do, so it probably exaggerates differences between layers. The slab's free faces can set its gap. The melt's height is fixed by an assumed volume for each oxide, which the added thickness mostly repeats.", "note": "This is one small glass. Its step scatters from glass to glass by 0.6 to 1.2 V, depending on the layer, so only the mean of many is a prediction. A state's shares are as our DFT code divides it among the atoms, and another division would give other shares.", "caution": "Some of these results are doubtful; see the notes after them.", "zero_of_the_shifts": "The blank only adds HfO₂ to HfO₂, which should shift nothing, yet its vacuum step lies 0.26 ± 0.05 V from that of the stack with no layer, for an unknown cause. So the zero of these shifts is unsure by about that much, and those from the blank were mostly more negative than the measured ones. This layer's mean shift is negative from the blank and positive from the stack with no layer, so the calculation doesn't show which way it moves a threshold.", "threshold_shift_of_all_cells_V": {"mean": -0.171, "standard_error": 0.075, "cells": 128, "mean_from_the_stack_with_no_layer": 0.094}, "r2SCAN": {"vacuum_step_hafnia_less_silica_eV": 0.073, "slab_gap_eV": 3.286, "highest_filled_state_shares": {"O": 0.96, "Si": 0.0, "Hf": 0.04, "Tm": 0.0, "In": 0.0}, "lowest_empty_state_shares": {"O": 0.55, "Si": 0.07, "Hf": 0.04, "Tm": 0.03, "In": 0.31}, "threshold_shift_V": -1.895, "largest_force_left_eV_per_angstrom": 0.114, "dopants": {"In": {"effective_coordination_number": 5.17, "oxygen_bond_angstrom": 2.167, "share_of_its_oxygens_on_Si": 0.45, "share_of_its_oxygens_on_Hf": 0.64}, "Tm": {"effective_coordination_number": 5.74, "oxygen_bond_angstrom": 2.25, "share_of_its_oxygens_on_Si": 0.36, "share_of_its_oxygens_on_Hf": 0.64}}, "Si_O_Si_bridges": 43, "oxygens_on_one_Si": 10, "O_O_bonds": 0}, "structure_from_the_learned_potentials": {"cell_angstrom": [10.5, 10.5, 29.0], "elements": "O O Si O O O O O O Si Si Si Si O O Si O Si O O O Si Si O O Si O O Si O O O O Si O Si Si O O Si O O O O O O O O Si O O O Si O O O O Si Si Si Si O Si Si O O O O O Si O O Hf O O Hf O Hf Hf O O O Hf Hf O O Hf O Hf O Hf O O O Hf O Hf O O O O O Hf O O O O O O O O O O O O O O O O Hf O O Hf Hf O O O Hf O O Hf Hf O O O Hf O O Hf Hf O Hf Hf Hf Tm O O O Tm O O O Tm O O In O Tm In Tm O O O Tm", "tags": "11001001010010001110111011101010100111100110100101100101011000010011101021212121212121112222221211111221222211121111211111121122221122221221212211111111111111111111", "positions_angstrom": [[2.254, 4.571, 12.638], [4.403, 8.347, 9.882], [0.344, 5.976, 6.162], [9.718, 9.804, 5.351], [3.078, 2.113, 8.845], [4.152, 6.838, 7.849], [7.251, 0.693, 5.235], [8.592, 6.496, 11.488], [0.529, 8.757, 7.469], [8.33, 10.267, 10.56], [0.458, 9.596, 8.841], [3.5, 6.407, 6.422], [3.637, 4.786, 11.811], [6.832, 5.11, 6.712], [0.654, 3.058, 7.894], [5.507, 4.121, 6.58], [6.954, 10.159, 9.715], [8.998, 7.85, 12.301], [7.893, 5.886, 8.974], [6.113, 8.684, 7.854], [1.143, 2.26, 10.518], [4.387, 3.018, 9.374], [7.515, 5.765, 10.522], [4.323, 5.068, 5.965], [0.135, 7.958, 12.069], [1.163, 9.131, 11.584], [2.662, 6.191, 14.774], [5.189, 3.599, 8.088], [1.407, 2.019, 8.917], [5.562, 2.706, 5.708], [2.418, 1.25, 12.879], [8.28, 10.356, 7.438], [2.286, 8.919, 12.731], [6.818, 10.139, 8.121], [4.544, 0.043, 5.318], [1.06, 1.553, 11.984], [1.976, 4.795, 14.244], [5.168, 8.677, 12.334], [9.514, 9.61, 9.648], [5.759, 1.071, 5.872], [3.595, 9.379, 7.469], [3.837, 6.392, 11.727], [5.623, 2.338, 10.322], [9.48, 6.137, 7.092], [8.344, 4.87, 15.449], [8.721, 3.647, 7.442], [3.735, 7.748, 5.46], [1.504, 9.028, 9.981], [0.486, 8.895, 5.835], [7.564, 4.132, 10.712], [8.27, 9.242, 11.829], [1.92, 6.02, 6.64], [4.563, 8.34, 8.273], [7.051, 2.802, 12.729], [1.916, 9.595, 5.39], [3.692, 4.16, 10.307], [0.292, 7.362, 5.266], [4.895, 7.548, 11.225], [7.078, 2.619, 11.061], [8.717, 0.44, 5.967], [3.476, 9.358, 5.841], [0.119, 4.393, 5.683], [10.071, 3.192, 6.677], [5.606, 2.948, 13.583], [9.642, 1.796, 5.965], [0.574, 0.648, 8.465], [2.375, 8.394, 16.364], [8.962, 7.618, 13.873], [2.417, 3.494, 15.122], [8.234, 5.179, 7.579], [8.207, 1.415, 10.896], [5.866, 0.78, 7.468], [6.554, 5.892, 22.239], [4.515, 3.144, 19.203], [4.806, 7.006, 21.948], [6.295, 0.593, 15.644], [6.553, 4.519, 23.711], [4.726, 5.137, 19.529], [1.307, 3.228, 23.339], [5.871, 6.586, 15.824], [3.056, 4.519, 23.709], [7.031, 8.49, 19.644], [8.306, 8.479, 23.334], [5.779, 1.729, 18.658], [1.308, 9.734, 21.752], [6.57, 0.552, 20.135], [8.269, 6.797, 19.398], [10.223, 7.352, 16.269], [3.054, 5.892, 22.236], [3.055, 9.769, 23.71], [10.056, 0.646, 22.235], [10.055, 4.522, 23.711], [3.056, 2.078, 23.765], [6.556, 7.328, 23.763], [1.374, 0.861, 19.485], [1.307, 4.483, 21.755], [0.282, 9.178, 17.133], [10.03, 5.936, 20.016], [1.699, 2.773, 18.992], [6.561, 5.831, 20.098], [0.527, 9.856, 15.23], [8.304, 4.484, 21.756], [8.306, 3.228, 23.338], [4.617, 4.894, 17.436], [10.056, 2.08, 23.763], [3.055, 7.328, 23.761], [4.806, 1.757, 21.948], [10.056, 7.331, 23.762], [9.967, 0.544, 17.693], [9.959, 0.63, 20.174], [4.417, 9.917, 15.236], [8.304, 9.733, 21.751], [7.447, 0.708, 17.779], [10.212, 2.741, 15.723], [4.452, 7.26, 18.81], [4.84, 10.041, 18.3], [8.305, 7.008, 21.947], [2.86, 5.493, 20.086], [7.03, 3.22, 17.843], [6.563, 4.786, 16.484], [3.136, 0.57, 20.188], [1.757, 9.721, 18.375], [8.894, 2.237, 17.194], [6.555, 0.643, 22.238], [2.269, 1.248, 16.709], [0.378, 5.161, 14.415], [10.055, 9.772, 23.704], [1.307, 8.478, 23.335], [4.805, 9.73, 21.754], [1.307, 1.76, 21.948], [8.365, 10.176, 19.354], [1.035, 4.634, 19.426], [4.806, 4.481, 21.753], [6.556, 2.078, 23.764], [6.556, 9.769, 23.71], [4.806, 8.476, 23.337], [1.726, 5.143, 17.573], [8.305, 1.759, 21.947], [3.055, 0.643, 22.239], [3.366, 10.126, 16.928], [1.305, 7.008, 21.946], [5.102, 8.841, 19.803], [10.055, 5.894, 22.239], [4.806, 3.227, 23.337], [3.081, 3.211, 17.237], [5.279, 1.361, 13.82], [0.085, 2.319, 13.03], [7.859, 1.875, 15.361], [0.959, 7.746, 14.445], [9.851, 3.846, 18.134], [5.822, 3.687, 14.979], [4.728, 3.906, 12.638], [3.829, 6.732, 16.568], [6.152, 6.562, 10.819], [7.865, 6.198, 17.605], [10.277, 5.161, 16.499], [9.322, 8.535, 18.602], [8.958, 3.303, 14.083], [3.988, 10.136, 13.188], [1.191, 1.483, 14.877], [0.411, 0.066, 11.751], [7.205, 9.426, 15.71], [4.871, 1.566, 16.858], [7.872, 7.501, 15.693]]}, "structure_after_r2SCAN": {"cell_angstrom": [10.5, 10.5, 29.0], "elements": "O O Si O O O O O O Si Si Si Si O O Si O Si O O O Si Si O O Si O O Si O O O O Si O Si Si O O Si O O O O O O O O Si O O O Si O O O O Si Si Si Si O Si Si O O O O O Si O O Hf O O Hf O Hf Hf O O O Hf Hf O O Hf O Hf O Hf O O O Hf O Hf O O O O O Hf O O O O O O O O O O O O O O O O Hf O O Hf Hf O O O Hf O O Hf Hf O O O Hf O O Hf Hf O Hf Hf Hf Tm O O O Tm O O O Tm O O In O Tm In Tm O O O Tm", "tags": "11001001010010001110111011101010100111100110100101100101011000010011101021212121212121112222221211111221222211121111211111121122221122221221212211111111111111111111", "positions_angstrom": [[2.072, 4.508, 12.472], [4.369, 8.363, 9.87], [0.344, 5.976, 6.162], [9.718, 9.804, 5.351], [3.07, 2.052, 8.777], [4.152, 6.838, 7.849], [7.251, 0.693, 5.235], [8.486, 6.496, 11.418], [0.529, 8.757, 7.469], [8.321, 10.29, 10.528], [0.458, 9.596, 8.841], [3.5, 6.407, 6.422], [3.476, 4.743, 11.696], [6.832, 5.11, 6.712], [0.654, 3.058, 7.894], [5.507, 4.121, 6.58], [6.93, 10.171, 9.706], [8.915, 7.848, 12.207], [7.849, 5.913, 8.941], [6.113, 8.684, 7.854], [1.137, 2.268, 10.48], [4.341, 2.986, 9.325], [7.414, 5.753, 10.468], [4.323, 5.068, 5.965], [0.04, 7.947, 11.947], [1.087, 9.123, 11.534], [2.384, 6.119, 14.6], [5.189, 3.599, 8.088], [1.408, 2.009, 8.895], [5.562, 2.706, 5.708], [2.292, 1.22, 12.842], [8.28, 10.356, 7.438], [2.173, 8.899, 12.696], [6.818, 10.139, 8.121], [4.544, 0.043, 5.318], [0.972, 1.547, 11.928], [1.72, 4.716, 14.071], [5.046, 8.58, 12.343], [9.49, 9.606, 9.608], [5.759, 1.071, 5.872], [3.595, 9.379, 7.469], [3.692, 6.346, 11.617], [5.552, 2.297, 10.267], [9.48, 6.137, 7.092], [8.094, 4.877, 15.296], [8.721, 3.647, 7.442], [3.735, 7.748, 5.46], [1.502, 9.015, 9.952], [0.486, 8.895, 5.835], [7.482, 4.121, 10.626], [8.214, 9.264, 11.784], [1.92, 6.02, 6.64], [4.563, 8.34, 8.273], [6.905, 2.801, 12.631], [1.916, 9.595, 5.39], [3.583, 4.134, 10.186], [0.292, 7.362, 5.266], [4.788, 7.494, 11.198], [7.004, 2.609, 10.986], [8.717, 0.44, 5.967], [3.476, 9.358, 5.841], [0.119, 4.393, 5.683], [10.071, 3.192, 6.677], [5.44, 2.9, 13.458], [9.642, 1.796, 5.965], [0.574, 0.648, 8.465], [2.141, 8.361, 16.119], [8.883, 7.608, 13.769], [2.168, 3.434, 14.965], [8.234, 5.179, 7.579], [8.174, 1.441, 10.835], [5.866, 0.78, 7.468], [6.157, 5.91, 22.004], [4.168, 3.182, 18.993], [4.408, 7.023, 21.713], [6.093, 0.565, 15.57], [6.156, 4.537, 23.476], [4.352, 5.182, 19.324], [0.909, 3.246, 23.104], [5.638, 6.553, 15.566], [2.659, 4.537, 23.475], [6.639, 8.48, 19.48], [7.908, 8.496, 23.1], [5.456, 1.79, 18.466], [0.91, 9.752, 21.517], [6.176, 0.543, 19.922], [7.9, 6.801, 19.212], [9.974, 7.306, 16.136], [2.657, 5.91, 22.001], [2.657, 9.787, 23.476], [9.658, 0.663, 22.0], [9.658, 4.54, 23.477], [2.658, 2.096, 23.531], [6.158, 7.346, 23.529], [0.998, 0.852, 19.205], [0.909, 4.501, 21.52], [-0.057, 9.15, 16.984], [9.658, 5.955, 19.806], [1.35, 2.792, 18.86], [6.186, 5.838, 19.872], [0.27, 9.829, 15.093], [7.906, 4.501, 21.521], [7.908, 3.246, 23.104], [4.347, 4.913, 17.225], [9.658, 2.098, 23.528], [2.657, 7.346, 23.526], [4.408, 1.775, 21.713], [9.658, 7.349, 23.528], [9.724, 0.546, 17.48], [9.575, 0.651, 19.934], [4.199, 9.912, 15.15], [7.906, 9.751, 21.516], [7.136, 0.7, 17.598], [9.984, 2.729, 15.609], [4.109, 7.273, 18.568], [4.579, 10.005, 18.06], [7.907, 7.026, 21.712], [2.487, 5.539, 19.87], [6.757, 3.215, 17.692], [6.295, 4.772, 16.343], [2.76, 0.557, 19.925], [1.431, 9.612, 18.192], [8.626, 2.227, 17.053], [6.157, 0.66, 22.003], [1.953, 1.229, 16.694], [0.112, 5.033, 14.21], [9.657, 9.789, 23.47], [0.909, 8.496, 23.1], [4.407, 9.748, 21.519], [0.909, 1.778, 21.713], [7.964, 10.148, 19.217], [0.679, 4.643, 19.252], [4.409, 4.499, 21.518], [6.159, 2.096, 23.529], [6.158, 9.787, 23.475], [4.408, 8.494, 23.102], [1.434, 5.097, 17.392], [7.908, 1.777, 21.712], [2.657, 0.66, 22.004], [3.057, 10.086, 16.786], [0.907, 7.026, 21.711], [4.719, 8.85, 19.602], [9.657, 5.912, 22.004], [4.409, 3.245, 23.102], [2.772, 3.22, 17.116], [5.147, 1.31, 13.671], [-0.06, 2.288, 12.926], [7.636, 1.875, 15.228], [0.781, 7.746, 14.343], [9.522, 3.857, 17.972], [5.608, 3.649, 14.844], [4.564, 3.854, 12.507], [3.625, 6.746, 16.317], [6.032, 6.502, 10.768], [7.528, 6.202, 17.422], [10.033, 5.138, 16.329], [8.922, 8.541, 18.4], [8.796, 3.333, 13.952], [3.867, 10.11, 13.11], [0.95, 1.434, 14.801], [0.328, 0.06, 11.654], [7.016, 9.403, 15.527], [4.577, 1.608, 16.697], [7.637, 7.445, 15.505]]}, "notes_on_the_results": {"known_limit": "Where our DFT code holds a lanthanide's 4f shell in the core, it uses pslibrary's PAW files with an added f projector. That projector was set by agreement with VASP, so a repeat in VASP isn't wholly independent. "}, "run_times": ["melt and quench of 2 cells with the learned potential PET-MAD, 64 runs (164 atoms): 2,062 to 6,628 s each on 4 vCPUs (AMD EPYC, Intel Xeon).", "r²SCAN relaxation in our DFT code, 128 runs (164 atoms): 166 to 1,168 s each on 16 vCPUs (AMD EPYC, Intel Xeon).", "HSE06 single point in our DFT code, 4 runs (164 atoms): 522 to 1,091 s each on 16 vCPUs (AMD EPYC, Intel Xeon)."]}